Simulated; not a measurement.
{"formula": "CoTiTeO6", "space_group": "P-31c", "property": "lattice thermal conductivity", "of": {"temperature_K": 300}, "method": {"name": "the phonons' Boltzmann equation with three-phonon, four-phonon and isotope scattering but none by spins, and wave-like tunnelling between branches, on forces from r²SCAN+U", "program": "The DFT code, phono3py 4.13 and FourPhonon 1.3, with our own scripts for the force constants", "known_error": "In our test of r²SCAN near 300 K on 44 crystals that are bonded in three dimensions, it lay typically 13% above single crystals' measured values and 50% above polycrystals', and one in ten was off by a factor of 2. None of those was a metal or a magnet, or held hydrogen."}, "notes": ["The crystal is taken as perfectly ordered, and any mixing of its elements on one kind of site, as in a solid solution, would usually lower the conductivity, and greatly if their masses differ widely.", "The conductivity is a mean over directions, for the perfect lattice as it is at 0 K, whether or not that survives to this temperature.", "The force constants were fitted to the forces in 78 randomly displaced supercells, with Born charges found by perturbation theory with PBEsol+U, on the crystal as relaxed in that, with a U of 3.32 eV on Co.", "The forces are those of the antiferromagnetic state that was calculated, at 0 K. Heat that the spins carry is left out, and so is their scattering of phonons. That scattering would lower the lattice's part, above all where the spins are disordered. In our test at 300 K, MnF₂, MnO and MnTe, and NiO and Fe₂O₃ with a U, came out at 0.7 to 1.4 times their measured conductivities, but Cr₂O₃ at 3.4 times.", "The strongest bonds set the cubic forces' share, which says little of a loosely held atom.", "The carriers' medians are weighted by the heat that each mode carries, and that of the free path needn't be the product of the other two. These medians follow whichever modes still carry the heat, so more scattering can raise them.", "Branches are counted from the lowest at each wavevector.", "The phonons' mesh has 405 wavevectors, and a listed mode's share of the heat is that of all its equivalent wavevectors together. The modes nearest Γ also stand for the longer waves that the mesh misses, so their shares, and those of the lowest frequencies, depend on the mesh.", "Tunnelling between branches is in the conductivity, and is left out of the shares of the heat and of the medians.", "The heat capacity and the diffusivity too are the vibrations' alone.", "Wavevectors q are in the reciprocal axes of the conventional cell.", "The values leave out spin–orbit coupling.", "The remaining notes are on the crystal's structure and ground state.", "In our tests on oxides, the gap in r²SCAN with a U missed measured ones by 0.5 eV on average, and was about as often too wide as too narrow.", "r²SCAN+U can choose the wrong magnetic order, or give one to a crystal that really has none."], "structure": {"cell": {"a": 5.093, "c": 8.925}, "sites": [["Co", "2b", 0, 0, 0], ["Ti", "2c", "1/3", "2/3", 0.25], ["Te", "2d", "2/3", "1/3", 0.25], ["O", "12i", 0.006, 0.358, 0.6333]], "relaxed_in": "r²SCAN+U (U = 2.3 eV on Co and 1.4 eV on Ti)", "starting_structure": "a calculated one from the Alexandria database"}, "values": {"conductivity_W_per_m_K": 6.6, "conductivity_by_axis_W_per_m_K": {"a": 7.0, "b": 7.0, "c": 5.7}, "isotopically_pure_conductivity_W_per_m_K": 6.6, "conductivity_in_100_nm_grains_W_per_m_K": 4.5, "conductivity_by_axis_within_one_100_nm_grain_W_per_m_K": {"a": 4.9, "b": 4.9, "c": 3.9}, "frequency_below_which_heat_is_carried_in_100_nm_grains_cm-1": {"50%": 92, "90%": 272}, "percent_of_heat_by_the_lowest_three_branches_in_100_nm_grains": 55, "lattice_thermal_diffusivity_mm2_per_s": 2.4, "isochoric_heat_capacity_MJ_per_m3_K": 2.72, "heat_carriers": {"median_free_path_nm": 34, "median_speed_km_per_s": 3.3, "median_lifetime_ps": 8.8, "percent_of_heat_capacity_that_carries_half_the_heat": 0.83}, "frequency_below_which_heat_is_carried_cm-1": {"50%": 71, "90%": 203}, "percent_of_heat_by_frequency_cm-1": {"0 to 50": 21, "50 to 100": 46, "100 to 150": 16, "150 to 200": 7, "200 to 250": 1, "250 to 300": 3, "300 to 350": 2, "over 350": 4}, "percent_of_heat_by_branch": {"1": 14, "2": 31, "3": 21, "4": 7, "5": 6, "6": 3, "7 to 54": 18}, "modes_that_carry_the_most_heat": [{"branch": 3, "at": "q = (1/9, 0, 0)", "equivalent_wavevectors": 6, "frequency_cm-1": 61, "speed_km_per_s": 7.1, "lifetime_ps": 21, "percent_of_heat": 9.5}, {"branch": 2, "at": "q = (1/9, 0, 1/5)", "equivalent_wavevectors": 12, "frequency_cm-1": 40, "speed_km_per_s": 3.5, "lifetime_ps": 35, "percent_of_heat": 6.5}, {"branch": 2, "at": "q = (1/9, 0, 0)", "equivalent_wavevectors": 6, "frequency_cm-1": 30, "speed_km_per_s": 3.5, "lifetime_ps": 57, "percent_of_heat": 6.3}, {"branch": 3, "at": "q = (1/9, 0, 1/5)", "equivalent_wavevectors": 12, "frequency_cm-1": 70, "speed_km_per_s": 6.3, "lifetime_ps": 8.8, "percent_of_heat": 5.2}, {"branch": 2, "at": "q = (1/9, 0, 2/5)", "equivalent_wavevectors": 12, "frequency_cm-1": 60, "speed_km_per_s": 3.3, "lifetime_ps": 28, "percent_of_heat": 3.7}, {"branch": 3, "at": "q = (0, 0, 1/5)", "equivalent_wavevectors": 2, "frequency_cm-1": 41, "speed_km_per_s": 5.4, "lifetime_ps": 42, "percent_of_heat": 3.5}, {"branch": 1, "at": "q = (1/9, 0, 1/5)", "equivalent_wavevectors": 12, "frequency_cm-1": 38, "speed_km_per_s": 3.3, "lifetime_ps": 13, "percent_of_heat": 2.2}, {"branch": 5, "at": "q = (1/9, 1/9, 1/5)", "equivalent_wavevectors": 6, "frequency_cm-1": 108, "speed_km_per_s": 6.0, "lifetime_ps": 7.8, "percent_of_heat": 1.7}], "heat_capacity_weighted_anharmonic_linewidth_percent_of_frequency": 1.9, "cubic_forces_at_classical_thermal_displacements_percent_of_harmonic": 13, "four_phonon_percent_of_heat_carrying_phonons_scattering": 6, "tunnelling_percent_of_conductivity": 5}, "ground_state": {"method": "r²SCAN+U", "program": "dft", "energy_above_hull_meV_per_atom": 51, "magnetic_order": "antiferromagnetic"}, "notes_on_the_results": {"notes": ["The conductivity would be 7% higher without four-phonon scattering, and 1% higher in the relaxation-time approximation.", "Our own correction for the longest sound waves, which phono3py's mesh samples poorly, gives 14% of the conductivity.", "The grains' walls are taken to scatter every phonon. The conductivity in grains includes 0.36 W/(m K) of tunnelling, which was calculated again with the walls' scattering added to the modes' widths. The values by axis within one grain include tunnelling.", "Tunnelling isn't calculated again for the mean values without four-phonon scattering and with one isotope of each element, but is held at 0.36 W/(m K).", "By the fitted force constants, the lowest optical mode at Γ is 85 cm⁻¹, moving the atoms mostly perpendicular to c, with 50% of its kinetic energy on Te, 32% on O and 18% on Ti; and the lowest mode of the waves that double the cell, at A, is 56 cm⁻¹, moving the atoms mostly perpendicular to c, with 42% of its kinetic energy on Te, 30% on O, 16% on Ti and 13% on Co. A mode can be low because its atoms are heavy, so these shares needn't show which atom is held most loosely.", "A separate calculation of its harmonic spectrum, by frozen waves, found no imaginary mode at its own wavevectors."]}, "run_times": {"this_property": ["Drawing of randomly displaced supercells: 2 s on 4 vCPUs (AMD EPYC).", "r²SCAN+U single point, 82 runs (spin-polarised): from 18 s (54 atoms, 6 k-points) to 87 s (90 atoms, 6 k-points) on 16 vCPUs, summing to 58 min.", "PBEsol+U single point, 4 runs (18 atoms, 48 k-points, spin-polarised): from 10 s (light settings) to 12 s on 4 vCPUs (AMD EPYC), summing to 43 s.", "PBEsol+U single point (18 atoms, 320 k-points, spin-polarised): 11 s on 16 vCPUs (AMD EPYC).", "PBEsol+U search for the lowest filling of the orbitals, 2 runs (18 atoms, 18 k-points, spin-polarised, light settings): 7 to 38 s each on 4 vCPUs (AMD EPYC).", "PBEsol+U relaxation (18 atoms, 48 k-points, spin-polarised, 6 steps): 12 s on 16 vCPUs (AMD EPYC).", "PBEsol+U single point with band energies, 3 runs (18 atoms, 320 k-points, spin-polarised): from 15 s (bands at 9 k-points) to 21 s (bands at 15 k-points) on 16 vCPUs (AMD EPYC), summing to 54 s.", "PBEsol+U DFPT permittivity and Born charges with their ground state (18 atoms, 75 k-points, further k-points of its own for the field's response, spin-polarised): 66 s on 16 vCPUs (AMD EPYC).", "phono3py and FourPhonon, phonon Boltzmann transport with three-phonon scattering and randomly sampled four-phonon processes, after a fit of force constants to given forces (18 atoms, 405 three-phonon q-points): 3.3 min on 16 vCPUs (AMD EPYC).", "Together these used 17 vCPU-hours."]}}